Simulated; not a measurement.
{"title": "Oxidant's insertion, on α-cristobalite SiO₂(101) with 4.9 single silanols per nm²: first BMe₃ binds at O–H and loses Me as CH₄; and in this step O₃ enters the grafted atom's bond to Me", "sort": "oxidant's insertion", "process": "Steps of this sort occur in a co-reactant's half-cycle of atomic layer deposition. These molecules and this surface are one of many combinations that were calculated for comparison, and need not be a working process.", "equation": "O–BMe₂* + O₃ → O–BMe(OOOMe)*", "notation": "A star marks what is bound to the surface. The atoms before a grafted atom count the surface's hydrogens that its ligands have taken, and it may be bonded to more. Me is methyl.", "surface": "α-cristobalite SiO₂(101) with 4.9 single silanols per nm², carrying the product of O–H* + BMe₃ → O–BMe₂* + CH₄. Its B atom is bonded to one O of the face's own", "molecules": ["BMe₃, trimethylborane", "O₃, ozone"], "series": [{"series": "on α-cristobalite SiO₂(101) with 4.9 single silanols per nm²: first MMe₃ binds at O–H and loses Me as CH₄; and in this step O₃ enters the grafted atom's bond to Me", "what_changes": "the central atom M", "here": "B"}, {"series": "on α-cristobalite SiO₂(101) with 4.9 single silanols per nm²: first BL₃ binds at O–H and loses L as HL; and in this step O₃ enters the grafted atom's bond to L", "what_changes": "the ligand L", "here": "Me"}], "method": {"slab": "The slab was cut from the bulk crystal, with two sheets of tetrahedra. Its lowest layers are held at the bulk's places, and their cut bonds are capped with H. Its top was annealed with the learned potential PET-MAD-S 1.6, and r²SCAN+rVV10 then chose among several forms. The cell has r²SCAN+rVV10's own lattice constants. For this record DFT relaxed all but the 40 held atoms of the slab's 120 (BSi₃₂C₂H₂₁O₆₄), in a periodic cell of 12.86 by 12.86 Å at 99° (1.63 nm²) that is 25 Å high.", "dft": "Plane-wave PAW DFT in our DFT code, with a cutoff of 540 eV (around which the plane waves fade out), the Γ point alone, Gaussian smearing of 0.01 eV and a dipole correction. Each gas is one molecule in a box, at the same cutoff. Structures were converged on r²SCAN+rVV10's own forces, to 0.03 eV/Å unless a doubt says otherwise, by our optimiser, in which a learned potential only chooses the next point. Each energy is then a single point with a search for lower electronic states, magnetic ones included. The values in HSE06-D3(BJ), rev-vdW-DF2 and RPBE are such single points on r²SCAN+rVV10's structures, and not those methods' own minima or saddles. RPBE has no dispersion term, so can put a state that dispersion binds, as it does a large adsorbed molecule, far too high.", "search": "Paths were searched with the potential PET-MAD (PET-MAD-S 1.6, learned from r²SCAN without spin), with D3(BJ) added. From 2 choices of reacting atoms it relaxed 316 poses with the bonds half made, tried to climb from 40 of them to saddles, and drove the bonds from 30 other starts, and found 50 paths, repeats included. A second learned potential made 144 further searches for saddles and relaxed 200 poses of the adsorbed gas. The path that is given began as the second potential's proposal. 3 of the lowest paths were then tried in DFT. The record gives one that runs downhill from the gas if there is one, and otherwise the lowest, preferring those without side reactions. Each saddle has a negative curvature in DFT, and was followed down on both sides. A lower path, or another reaction altogether, may exist. Any barrier between the gas and the path's start wasn't searched for in DFT.", "clusters": "A value “on a cluster” is the slab's in HSE06-D3(BJ), plus the named method's less HSE06-D3(BJ)'s on C2H7BO4, which is cut from each structure around the reacting atoms, with H on its 1 cut bonds. A gas is its own cluster. Those runs are our DFT code's, all-electron and scalar-relativistic, with the functionals in x2c-TZVPPall with added diffuse functions, and with no counterpoise correction. CCSD(T) is on restricted Hartree–Fock orbitals, with a frozen core and frozen natural orbitals, in x2c-TZVPPall, and MP2 adds the step to x2c-QZVPPall with diffuse functions, without extrapolating. Whatever the cluster leaves out, such as most of a molecule's binding by dispersion, stays the hybrid's.", "zero_point_terms": "They are harmonic, from the vibrations of 13 atoms at and around the reacting bonds, with all the others held. Each is for r²SCAN+rVV10's own states, and needn't suit a method whose value is between others."}, "known_errors": ["This sort of step hasn't been checked against measurements. Where 17 of our saddles' energies from the gas were set against experiments, mostly for small molecules on silicon and metals, r²SCAN+rVV10 was off by 0.38 eV on average (70% of their mean size), and too low in 16. On the same structures the error was 0.30 eV (55%) in rev-vdW-DF2, 0.28 eV (51%) in RPBE.", "In 97 random steps of this kind, searched with one potential, a second search with twice the tries found a path more than 0.1 eV lower, or one with no barrier, in 16, where barriers averaged 0.9 eV. Three slower ones hadn't ended, and neither search can find a mechanism that wasn't among its routes.", "On our structures, mostly of non-metals, VASP's single points repeated 133 of r²SCAN+rVV10's barriers to 0.008 eV on average (1% of their mean size), and 159 reaction energies to 0.012 eV (1%). A finer k-mesh moved such values by under 0.01 eV on average (under 1%), and by 0.17 eV at most.", "Energies are electronic ones, extrapolated to no smearing, with no zero-point, thermal or entropy terms and no spin–orbit coupling. They hold for this slab and coverage, and the slab's size wasn't varied for this case."], "doubts": ["Ozone is partly a diradical, which one determinant describes poorly, so its barriers are less sure than the others'.", "Some of these results are doubtful; see the notes after them."], "reacting_bonds": {"site_and_mechanism": "with an end oxygen going to each atom", "bonds_to_form": ["B112–O121", "C113–O123"], "bonds_to_break": ["B112–C113"]}, "outcome": "One saddle was found on the path.", "values": [{"quantity": "barrier", "definition": "The energy of the saddle less that of the adsorbed complex. The path itself starts 0.05 eV above the latter, and no barrier between those two was calculated.", "eV": {"r²SCAN+rVV10": 0.19, "CCSD(T) on a cluster": null, "HSE06-D3(BJ)": 0.27, "rev-vdW-DF2": 0.14, "RPBE": 0.13, "ωB97M-V on a cluster": null}, "agreement": "The slab's 3 methods with dispersion span 0.13 eV, or 68% of r²SCAN+rVV10's value.", "zero_point_term_to_add_eV": {"r²SCAN+rVV10": 0.0}}, {"quantity": "saddle's energy from the gas", "definition": "The energy of the saddle less that of the reactants apart. It's negative where the saddle lies below the gas's level.", "eV": {"r²SCAN+rVV10": -0.14, "CCSD(T) on a cluster": null, "HSE06-D3(BJ)": 0.08, "rev-vdW-DF2": -0.1, "RPBE": 0.32, "ωB97M-V on a cluster": null}, "agreement": "The slab's 3 methods with dispersion disagree on the sign, and span 0.22 eV, or 157% of r²SCAN+rVV10's value. RPBE, without dispersion, has the opposite sign to r²SCAN+rVV10.", "zero_point_term_to_add_eV": {"r²SCAN+rVV10": 0.02}}, {"quantity": "reverse barrier", "definition": "The energy of the saddle less that of the path's end.", "eV": {"r²SCAN+rVV10": 3.16, "CCSD(T) on a cluster": null, "HSE06-D3(BJ)": 3.3, "rev-vdW-DF2": 2.91, "RPBE": 2.66, "ωB97M-V on a cluster": null}, "agreement": "The slab's 3 methods with dispersion span 0.39 eV, or 12% of r²SCAN+rVV10's value.", "zero_point_term_to_add_eV": {"r²SCAN+rVV10": -0.15}}, {"quantity": "largest rise", "definition": "Each method's own largest rise from one state to a later one, between the reactants and the products, among the states that it calculated. In r²SCAN+rVV10 it's from the adsorbed complex to the saddle.", "eV": {"r²SCAN+rVV10": 0.19, "CCSD(T) on a cluster": null, "HSE06-D3(BJ)": 0.27, "rev-vdW-DF2": 0.14, "RPBE": 0.32, "ωB97M-V on a cluster": null}, "agreement": "The slab's 3 methods with dispersion span 0.13 eV, or 68% of r²SCAN+rVV10's value.", "zero_point_term_to_add_eV": {"r²SCAN+rVV10": 0.0}}, {"quantity": "adsorption energy", "definition": "The energy of the adsorbed complex less that of the reactants apart. It's negative where the gas binds, before it reacts. Only places near the reacting sites were searched.", "eV": {"r²SCAN+rVV10": -0.33, "CCSD(T) on a cluster": null, "HSE06-D3(BJ)": -0.19, "rev-vdW-DF2": -0.24, "RPBE": 0.18, "ωB97M-V on a cluster": null}, "agreement": "The slab's 3 methods with dispersion agree on the sign, and span 0.14 eV, or 42% of r²SCAN+rVV10's value. RPBE, without dispersion, has the opposite sign to r²SCAN+rVV10.", "zero_point_term_to_add_eV": {"r²SCAN+rVV10": 0.02}}, {"quantity": "reaction energy", "definition": "The energy of the path's end less that of the reactants apart. It's negative where the step releases energy. The product is the minimum in which this path ends, and may not be the lowest.", "eV": {"r²SCAN+rVV10": -3.3, "CCSD(T) on a cluster": null, "HSE06-D3(BJ)": -3.22, "rev-vdW-DF2": -3.01, "RPBE": -2.34, "ωB97M-V on a cluster": null}, "agreement": "The slab's 3 methods with dispersion agree on the sign, and span 0.29 eV, or 9% of r²SCAN+rVV10's value. RPBE, without dispersion, has the same sign as r²SCAN+rVV10.", "zero_point_term_to_add_eV": {"r²SCAN+rVV10": 0.18}}, {"quantity": "reaction energy to the lowest product found", "definition": "The same equation's energy, to the lowest product of a separate search over sites and conformers, which a learned potential proposed and DFT relaxed. No path to that product was calculated. This case's series take this value. Its route or site, before it relaxed: with an end oxygen going to each atom. In it B112 is bonded to O98, O121 and C113; C117 is bonded to H119, H118, H120 and O123; O121 is bonded to B112 and O122; O123 is bonded to O122 and C117.", "eV": {"r²SCAN+rVV10": -3.52, "HSE06-D3(BJ)": -3.46, "rev-vdW-DF2": -3.22, "RPBE": -2.51}, "agreement": "The slab's 3 methods with dispersion agree on the sign, and span 0.30 eV, or 9% of r²SCAN+rVV10's value. RPBE, without dispersion, has the same sign as r²SCAN+rVV10."}], "rate_constants": {"about": "log₁₀ of rates in s⁻¹ over one saddle at one site, by harmonic transition-state theory. Each takes its method's energies, and r²SCAN+rVV10's quantum vibrations of the atoms that the zero-point terms cover, with those under 50 cm⁻¹ raised to that. The spread is that of the methods with dispersion. It isn't the whole error, since tunnelling, other paths, anharmonic motion and the other atoms' entropy are left out. None is given where a barrier is too low for the theory, or from a molecule that the method binds by under 3kT. They haven't been checked against measurements, and aren't rates of growth or etching.", "tables": [{"of": "From the gas over the saddle. It's for a free site and an ideal gas at 1 Torr, and holds while adsorbed molecules mostly desorb again. None is given where they would mostly fill the site.", "rates": [{"celsius": 100, "log10_per_second": {"r²SCAN+rVV10": 2.8, "HSE06-D3(BJ)": -0.2, "rev-vdW-DF2": 2.2, "RPBE": -3.4}, "spread_in_decades": 3.0}, {"celsius": 200, "log10_per_second": {"r²SCAN+rVV10": 2.6, "HSE06-D3(BJ)": 0.2, "rev-vdW-DF2": 2.1, "RPBE": -2.3}, "spread_in_decades": 2.4}, {"celsius": 300, "log10_per_second": {"r²SCAN+rVV10": 2.5, "HSE06-D3(BJ)": 0.5, "rev-vdW-DF2": 2.1, "RPBE": -1.6}, "spread_in_decades": 2.0}, {"celsius": 400, "log10_per_second": {"r²SCAN+rVV10": 2.4, "HSE06-D3(BJ)": 0.7, "rev-vdW-DF2": 2.1, "RPBE": -1.0}, "spread_in_decades": 1.7}]}, {"of": "From the adsorbed complex over the saddle. The molecule can desorb instead, so this doesn't rank gases by how readily they react.", "rates": [{"celsius": 100, "log10_per_second": {"r²SCAN+rVV10": 8.6, "HSE06-D3(BJ)": 7.5, "rev-vdW-DF2": 9.2, "RPBE": null}, "spread_in_decades": 1.7}, {"celsius": 200, "log10_per_second": {"r²SCAN+rVV10": 9.1, "HSE06-D3(BJ)": 8.2, "rev-vdW-DF2": 9.6, "RPBE": null}, "spread_in_decades": 1.4}, {"celsius": 300, "log10_per_second": {"r²SCAN+rVV10": 9.5, "HSE06-D3(BJ)": 8.7, "rev-vdW-DF2": 9.8, "RPBE": null}, "spread_in_decades": 1.1}, {"celsius": 400, "log10_per_second": {"r²SCAN+rVV10": 9.7, "HSE06-D3(BJ)": null, "rev-vdW-DF2": 10.0, "RPBE": null}}]}, {"of": "Backwards from the path's end over the saddle.", "rates": [{"celsius": 100, "log10_per_second": {"r²SCAN+rVV10": -27.3, "HSE06-D3(BJ)": -29.2, "rev-vdW-DF2": -23.9, "RPBE": -20.6}, "spread_in_decades": 5.3}, {"celsius": 200, "log10_per_second": {"r²SCAN+rVV10": -18.6, "HSE06-D3(BJ)": -20.0, "rev-vdW-DF2": -15.9, "RPBE": -13.2}, "spread_in_decades": 4.1}, {"celsius": 300, "log10_per_second": {"r²SCAN+rVV10": -12.8, "HSE06-D3(BJ)": -14.0, "rev-vdW-DF2": -10.6, "RPBE": -8.5}, "spread_in_decades": 3.4}, {"celsius": 400, "log10_per_second": {"r²SCAN+rVV10": -8.8, "HSE06-D3(BJ)": -9.8, "rev-vdW-DF2": -6.9, "RPBE": -5.1}, "spread_in_decades": 2.9}]}]}, "notes": ["Where two minima follow each other on the path, the saddle between them wasn't located. They can differ in conformation or in bonding.", "CCSD(T) on a cluster gave no energy for the arriving gas, the saddle, intermediate 1 and the adsorbed complex. A closed shell or a doublet on the cluster can't stand for the slab's spin.", "rev-vdW-DF2's values are less sure, since the program warned of intermediate 1 (changed order).", "RPBE's values are less sure, since the program warned of intermediate 1 (changed order).", "ωB97M-V on a cluster gave no energy for the arriving gas, the saddle, intermediate 1 and the adsorbed complex. A closed shell or a doublet on the cluster can't stand for the slab's spin."], "states": {"about": "All of these are r²SCAN+rVV10's, unless a key names another method. An atom's number is its place in the cell, and a bonded neighbour is any atom within about 1.3 times the sum of the covalent radii, which at a saddle can be a mere contact. Energies count from the surface before the step, with any arriving gas far away. An imaginary wavenumber is from DFT's curvature along a direction that the optimiser's model gave, so its size is a lower limit. Atoms' moments are Hirshfeld's. A slab's gap and edges are those of the whole thin slab at its k-points, surface states and underside included, so they aren't the material's own. Where a molecule has no bound empty level, its LUMO is a state of its box. The dipole is the whole cell's, and is positive where its positive end is on top.", "in_order": [{"state": "the surface before the step", "is": "a minimum", "lengths_Å": {"B112–C113": 1.57}, "bonded_neighbours_Å": {"B112": "O98 1.38, C113 1.57, C117 1.57", "C113": "H114 1.09, H115 1.09, H116 1.10, B112 1.57"}, "bader_charges_e": {"B112": 2.19, "C113": -0.71}, "gap_eV": {"r²SCAN+rVV10": 5.88, "HSE06-D3(BJ)": 6.82}, "band_edges_from_the_vacuum_eV": {"r²SCAN+rVV10": {"highest_filled": -7.33, "lowest_empty": -1.45}, "HSE06-D3(BJ)": {"highest_filled": -8.08, "lowest_empty": -1.26}}, "dipole_e_Å": 0.02}, {"state": "the arriving gas", "is": "a molecule of O₃", "bonded_neighbours_Å": {"O121": "O122 1.27", "O123": "O122 1.27"}, "bader_charges_e": {"O121": -0.1, "O123": -0.1}, "moments_muB": {"molecule": 0.0, "O121": 0.34, "O123": -0.34}, "homo_lumo_gap_eV": {"r²SCAN+rVV10": 2.37, "HSE06-D3(BJ)": 4.42}}, {"state": "the adsorbed complex", "is": "a minimum off the path, the lowest that was found with the gas whole, which may lie at another site", "energy_eV": -0.33, "lengths_Å": {"O121–B112": 2.87, "O123–H115": 2.54}, "bonded_neighbours_Å": {"B112": "O98 1.38, C113 1.57, C117 1.57", "H115": "C113 1.09", "O121": "O122 1.27", "O123": "O122 1.26"}, "bader_charges_e": {"B112": 2.19, "H115": 0.02, "O121": -0.13, "O123": -0.12, "sum over the atoms from the gas": -0.02}, "moments_muB": {"cell": 0.0, "O121": 0.28, "O123": -0.28}, "gap_eV": {"r²SCAN+rVV10": 1.34, "HSE06-D3(BJ)": 3.09}, "dipole_e_Å": 0.07}, {"state": "the path's start", "is": "a minimum", "energy_eV": -0.28, "lengths_Å": {"B112–O121": 3.0, "C113–O123": 4.15, "B112–C113": 1.57}}, {"state": "the saddle", "is": "a saddle", "energy_eV": -0.14, "lengths_Å": {"B112–O121": 2.03, "C113–O123": 4.02, "B112–C113": 1.61}, "angles_deg": {"C113–B112–O121": 87, "B112–C113–O123": 76}, "imaginary_wavenumber_per_cm": 239, "bonded_neighbours_Å": {"B112": "O98 1.38, C117 1.58, C113 1.61", "C113": "H114 1.09, H115 1.09, H116 1.10, B112 1.61", "O121": "O122 1.30", "O123": "O122 1.27"}, "bader_charges_e": {"B112": 2.17, "C113": -0.61, "O121": -0.2, "O123": -0.14, "sum over the atoms from the gas": -0.15}, "moments_muB": {"cell": 0.0, "O123": -0.31, "O121": 0.24}, "gap_eV": {"r²SCAN+rVV10": 1.09, "HSE06-D3(BJ)": 2.27}, "dipole_e_Å": 0.08}, {"state": "intermediate 1", "is": "a minimum", "energy_eV": -0.96, "lengths_Å": {"B112–O121": 1.36, "C113–O123": 4.14, "B112–C113": 2.92}, "bonded_neighbours_Å": {"B112": "O121 1.36, O98 1.37, C117 1.58", "C113": "H116 1.08, H114 1.08, H115 1.08", "O121": "B112 1.36", "O123": "O122 1.21"}, "bader_charges_e": {"B112": 2.29, "C113": -0.1, "O121": -0.94, "O123": -0.04, "sum over the atoms from the gas": -0.87}, "moments_muB": {"cell": 0.0, "C113": -0.77, "O123": 0.62, "O122": 0.47, "O121": -0.11}, "gap_eV": {"r²SCAN+rVV10": 1.1, "HSE06-D3(BJ)": 2.37}, "dipole_e_Å": -0.01, "other_bonds_since_the_reactants": "O121–O122 parted"}, {"state": "the path's end", "is": "a minimum", "energy_eV": -3.3, "lengths_Å": {"B112–O121": 1.38, "C113–O123": 1.43, "B112–C113": 3.99}, "bonded_neighbours_Å": {"B112": "O98 1.36, O121 1.38, C117 1.57", "C113": "H115 1.09, H114 1.09, H116 1.09, O123 1.43", "O121": "B112 1.38, O122 1.48", "O123": "O122 1.41, C113 1.43"}, "bader_charges_e": {"B112": 2.29, "C113": 0.49, "O121": -0.85, "O123": -0.53, "sum over the atoms from the gas": -1.44}, "gap_eV": {"r²SCAN+rVV10": 5.39, "HSE06-D3(BJ)": 6.93}, "dipole_e_Å": 0.13}]}, "structures": {"about": "Positions in Å of the reacting groups and the atoms that hold them, with the vacuum along +z. The slab is periodic in its plane, so two bonded atoms may be printed a cell apart. The minima and saddles are r²SCAN+rVV10's.", "the path's start": "O98 1.36 11.31 13.82; B112 1.75 10.96 15.10; C113 2.05 9.47 15.49; H114 1.75 9.27 16.52; H115 1.60 8.72 14.84; H116 3.13 9.31 15.46; C117 1.91 12.16 16.11; O121 -1.07 10.05 15.61; O122 -1.14 8.97 14.95; O123 -1.86 8.05 15.43", "the saddle": "O98 1.24 11.19 13.87; B112 1.60 10.85 15.16; C113 2.35 9.45 15.44; H114 2.46 9.21 16.49; H115 1.94 8.59 14.91; H116 3.35 9.65 15.02; C117 1.75 12.03 16.19; O121 -0.06 9.97 15.92; O122 -0.88 9.48 15.04; O123 -1.55 8.48 15.42", "the path's end": "O98 1.33 11.31 13.82; B112 1.47 11.10 15.16; C113 -1.30 8.35 15.94; H114 -0.95 8.80 16.87; H115 -2.38 8.49 15.84; H116 -1.04 7.29 15.89; C117 1.99 12.23 16.11; O121 1.16 9.92 15.79; O122 0.64 8.91 14.84; O123 -0.76 9.05 14.82"}, "notes_on_the_results": {"doubts": ["By intermediate 1, O121–O122 parted too. The equation doesn't show that, and the energies include it.", "Another proposed path, which might be lower, came to nothing in DFT. The path has a hump, at which no saddle was found.", "One of the potential's lowest adsorbed complexes reacted as DFT relaxed it, by this step or another, so there may be a way with no barrier, or a deeper well before the saddle."]}, "run_times": ["search for the lowest product with the learned potential PET-MAD and D3(BJ), 2 runs (123 to 125 atoms): 473 to 1,053 s each on 16 vCPUs (AMD EPYC, Intel Xeon).", "first guesses at the step's saddles with the learned potential PET-MAD and D3(BJ), 3 runs (123 to 125 atoms): 357 to 500 s each on 16 vCPUs (AMD EPYC).", "relaxations with a learned potential, and not DFT, 4 runs (120 to 123 atoms): 34 to 62 s each on one shared H100.", "checks of the proposed structures with the learned potential PET-MAD and D3(BJ), 4 runs (123 to 125 atoms): 34 to 350 s each on 8 vCPUs (AMD EPYC, Intel Xeon).", "r²SCAN+rVV10 relaxation in our DFT code, with the learned potential PET-MAD choosing the steps, 19 runs (112 to 123 atoms): 32 to 3,668 s each on 16 vCPUs (AMD EPYC, Intel Xeon).", "r²SCAN+rVV10 single point in our DFT code, with a search for lower electronic states, 23 runs (112 to 123 atoms): 43 to 449 s each on 16 vCPUs (AMD EPYC, AMD EPYC 9755, Intel Xeon, Intel Xeon 6975P-C).", "r²SCAN+rVV10 relaxation of a molecule in our DFT code, with the learned potential PET-MAD choosing the steps, 3 runs (3 to 13 atoms): 18 to 55 s each on 8 vCPUs (AMD EPYC).", "r²SCAN+rVV10 single point of a molecule in our DFT code, with a search for lower electronic states, 3 runs (3 to 13 atoms): 31 to 55 s each on 8 vCPUs (AMD EPYC, AMD EPYC 9755).", "search for the step's paths with the learned potential PET-MAD and D3(BJ), 2 runs (123 atoms): 5,613 to 13,567 s each on 16 vCPUs (AMD EPYC).", "searches for saddles and their ends with a learned potential, and not DFT, 6 runs (123 atoms): 16 to 594 s each on one shared H100.", "turning groups about their bonds, with no energies, 2 runs: 2 s each on 4 vCPUs (AMD EPYC).", "r²SCAN+rVV10 search for saddles and their ends in our DFT code, with the learned potential PET-MAD choosing the steps, 2 runs (123 atoms): 16,375 to 27,202 s each on 16 vCPUs (AMD EPYC, Intel Xeon).", "rev-vdW-DF2 single point of a molecule in our DFT code, with a search for lower electronic states (3 atoms): 19 s on 8 vCPUs (AMD EPYC).", "RPBE single point of a molecule in our DFT code, with a search for lower electronic states (3 atoms): 10 s on 8 vCPUs (AMD EPYC).", "HSE06-D3(BJ) single point of a molecule in our DFT code, with a search for lower electronic states (3 atoms): 12 s on 8 vCPUs (AMD EPYC).", "ωB97M-V single point of a molecule in our DFT code, with a search for lower electronic states (3 atoms): 31 s on 8 vCPUs (AMD EPYC).", "rev-vdW-DF2 single point in our DFT code, with a search for lower electronic states, 3 runs (120 to 123 atoms): 59 to 145 s each on 16 vCPUs (AMD EPYC 9755, Intel Xeon 6975P-C).", "RPBE single point in our DFT code, with a search for lower electronic states, 3 runs (120 to 123 atoms): 23 to 112 s each on 16 vCPUs (AMD EPYC, AMD EPYC 9755).", "HSE06-D3(BJ) single point in our DFT code, with a search for lower electronic states, 3 runs (120 to 123 atoms): 14 to 17 s each on one H100.", "ωB97M-V single point in our DFT code, with a search for lower electronic states, 3 runs (120 to 123 atoms): 26 to 32 s each on one H100.", "r²SCAN+rVV10 force constants by finite differences in our DFT code, 7 runs (120 to 123 atoms): 696 to 7,639 s each on 16 vCPUs (AMD EPYC, AMD EPYC 9755, Intel Xeon, Intel Xeon 6975P-C, Intel Xeon Platinum 8259CL, Intel Xeon Platinum 8488C).", "r²SCAN+rVV10 force constants by finite differences in our DFT code (3 atoms): 103 s on 8 vCPUs (AMD EPYC).", "rev-vdW-DF2 single points on 4 structures in our DFT code, with a search for lower electronic states (123 atoms): 239 s on 16 vCPUs (AMD EPYC).", "RPBE single points on 4 structures in our DFT code, with a search for lower electronic states (123 atoms): 369 s on 16 vCPUs (AMD EPYC 9755).", "HSE06-D3(BJ) single points on 4 structures in our DFT code, with a search for lower electronic states (123 atoms): 57 s on one H100.", "single points of a molecule or a capped cluster in HSE06-D3(BJ), ωB97M-V, r²SCAN+rVV10, in a triple-zeta basis, in our DFT code, 2 runs (11 to 14 atoms): 5 to 8 s each on 8 vCPUs (AMD EPYC).", "CCSD(T) of a molecule or a capped cluster in a triple-zeta basis, with MP2 in a quadruple-zeta one, in our DFT code (11 atoms): 17 s on 8 vCPUs (AMD EPYC).", "CCSD(T) of a molecule or a capped cluster in a triple-zeta basis, with MP2 in a quadruple-zeta one, in our DFT code (14 atoms): 94 s on 16 vCPUs (Intel Xeon)."]}